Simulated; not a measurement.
{"formula": "Sc8C3NS3", "space_group": "R-3m", "property": "relaxed structure and formation energy", "method": {"name": "r²SCAN", "program": "dft", "known_error": "On compounds other than oxides and halides in our tests, it missed measured formation enthalpies by 0.06 eV per atom and volumes by 1.6% on average. Its competing phases and elements may have used any of our builds. Put on one zero, their energies agreed within 0.13 meV per atom in nine of ten, but about one magnetic run in fifty ended in another state."}, "notes": ["A learned potential took the relaxation's first steps, and DFT finished it. No distortion of lower symmetry was looked for, except any that an order of spins or orbitals brings, so the crystal may be unstable against one.", "The hull is built from a list of measured and predicted phases of these elements, in the same method. Most of those were relaxed by a learned potential and then loosely by DFT, which in a few left the potential's cell as it was.", "In our tests the cohesive energies of 22 transition metals missed by 0.4 eV per atom on average, and a compound carries its elements' errors in proportion.", "The states at the Fermi level are averaged over about 0.1 eV.", "A label such as Sc1 counts that element's sites, in the structure's order.", "The formation energy is relative to hcp Sc (ferromagnetic in r²SCAN, unlike the real metal; the moments lower that metal by about 40 meV per Sc atom), graphite, N₂ molecules and orthorhombic S₈.", "Our list of phases has no other structure of this formula, so none was compared."], "values": {"formation_energy_eV_per_atom": -1.526, "energy_above_hull_meV_per_atom": 16, "cohesive_energy_eV_per_atom": 6.11, "band_gap_eV": 0.0, "states_at_fermi_level_per_eV_per_atom": 0.22, "unenhanced_sommerfeld_coefficient_mJ_per_K2_per_mol_of_atoms": 0.53, "density_g_per_cm3": 3.59, "volume_Å3_per_atom": 15.62, "magnetic_order": "none", "dimensions_of_bonding": 3, "is_polar": false, "nearest_neighbours_Å": {"Sc–C": 2.31, "Sc–N": 2.32, "Sc–S": 2.6}, "neighbours": {"Sc1": "3 C at 2.31 Å, 3 S at 2.60 Å and 9 Sc (3 at 3.12 and 6 at 3.40 Å) [ScC₃S₃ octahedron, angles 82 to 95°]", "Sc2": "2 C at 2.31 Å, 1 N at 2.32 Å, 2 S at 2.61 Å and 9 Sc at 3.12 to 3.42 Å", "C": "6 Sc at 2.31 Å", "N": "6 Sc at 2.32 Å", "S": "6 Sc (2 at 2.60 and 4 at 2.61 Å)"}, "lowest_mixture_of_other_formulas": [{"formula": "Sc6C3S2", "space_group": "C2/m", "share_of_atoms": 0.55, "formation_energy_eV_per_atom": -1.3, "structure_is_from": "Alexandria"}, {"formula": "Sc3CS2", "space_group": "C2/m", "share_of_atoms": 0.3, "formation_energy_eV_per_atom": -1.777, "structure_is_by_analogy": true}, {"formula": "Sc6N5", "space_group": "C2/m", "share_of_atoms": 0.147, "formation_energy_eV_per_atom": -2.002, "structure_is_from": "Alexandria"}, {"formula": "Sc", "share_of_atoms": 0.003}], "energy_above_that_mixture_meV_per_atom": 16}, "structure": {"cell": {"a": 6.803, "c": 17.54}, "sites": [["Sc", "6c", 0, 0, 0.2362], ["Sc", "18h", 0.166, 0.834, 0.0975], ["C", "9d", 0.5, 0, 0.5], ["N", "3b", 0, 0, 0.5], ["S", "9e", 0.5, 0, 0]], "relaxed_in": "r²SCAN", "before_relaxation": {"source": "a calculated one from the Alexandria database", "space_group": "R-3m", "cell": {"a": 6.814, "c": 17.609}, "sites": [["Sc", "6c", 0, 0, 0.2362], ["Sc", "18h", 0.1662, 0.8338, 0.0976], ["C", "9d", 0.5, 0, 0.5], ["N", "3b", 0, 0, 0.5], ["S", "9e", 0.5, 0, 0]]}}, "notes_on_the_results": {"notes": ["Through its 3 C and 3 S, Sc1 shares edges with 12 Sc, and corners with 6 Sc (Sc–C/S–Sc 180°). Through its 2 C, 1 N and 2 S, Sc2 shares edges with 8 Sc, and corners with 9 Sc (Sc–C/S/N–Sc 95 to 180°).", "No lower state came from starting with parallel spins."]}, "run_times": {"relaxation_and_ground_state": ["The learned potential PET-MAD, first guess at the structure, which DFT may not use (15 atoms): 13 s on 4 vCPUs (AMD EPYC).", "r²SCAN single point, 4 runs (15 atoms): from 9 s (5×5×5 k-mesh, light settings) to 17 s (5×5×5 k-mesh, spin-polarised, light settings) on 4 vCPUs (AMD EPYC), summing to 56 s.", "r²SCAN single point (15 atoms, 432 k-points): 9 s on 16 vCPUs (AMD EPYC).", "r²SCAN relaxation (15 atoms, 196 k-points, 5 steps): 10 s on 16 vCPUs (AMD EPYC).", "r²SCAN single point with band energies (15 atoms, 6×6×6 k-mesh, bands at 111 k-points): 12 s on 16 vCPUs (AMD EPYC).", "Together these used 13 vCPU-minutes."]}}